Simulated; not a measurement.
{"formula": "CeIrGeH", "space_group": "P-6m2", "property": "band gap", "method": {"name": "HSE06, without phonons or spin–orbit coupling", "program": "dft", "known_error": "In our tests HSE06 closed several narrow gaps, of up to 0.3 eV, and an optical one of 0.75 eV. A zero can also be false where the real crystal has a lower symmetry."}, "notes": ["The remaining notes are on the crystal's structure and ground state.", "r²SCAN leaves the 4f electron of trivalent Ce at the Fermi level, which can make an insulator a metal. A partly filled 4f shell has several states in r²SCAN, and a calculation can end in one that is up to 0.1 eV per atom above the lowest."], "structure": {"cell": {"a": 4.421, "c": 3.695}, "sites": [["Ce", "1a", 0, 0, 0], ["Ir", "1d", "1/3", "2/3", 0.5], ["Ge", "1f", "2/3", "1/3", 0.5], ["H", "1c", "1/3", "2/3", 0]], "relaxed_in": "r²SCAN", "starting_structure": "a calculated one from the Alexandria database"}, "values": {"band_gap_eV": 0.0, "band_gap_with_spin_orbit_eV": null}, "ground_state": {"method": "r²SCAN", "program": "dft", "energy_above_hull_meV_per_atom": 16, "band_gap_eV": 0.0, "band_gap_with_spin_orbit_eV": 0.0, "magnetic_order": "none"}, "notes_on_the_results": {"notes": ["HSE06 with spin–orbit coupling wasn't run, since so plain a metal would have no gap with it either."]}, "run_times": {"this_property": ["HSE06 single point with band energies (4 atoms, 288 k-points, bands at 4 k-points): 76 s on 16 vCPUs (Intel Xeon).", "HSE06 single point (4 atoms, 288 k-points): 38 s on 16 vCPUs (Intel Xeon).", "Together these used 30 vCPU-minutes."]}}